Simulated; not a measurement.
{"step": "AlBrCl* → AlBr* + Cl*", "face": "Al₃Ti(110)", "about": "Part of a network of reactions for the thermal atomic layer deposition of Al3Ti on itself. The slab was cut from the crystal at rev-vdW-DF2's lattice (a = 3.833, c = 8.610 Å), and is 8.1 Å thick, with its lowest 57% of atoms held and Al outermost. In rev-vdW-DF2 it had the lowest surface energy of 23 endings of 9 low-index faces that aren't polar, each in its smallest cell, at chemical potentials midway between those of the film's equilibria with its two neighbouring solids. In rev-vdW-DF2's tests of this slab with Cl, CO and an adatom, a finer k-mesh than the energies' moved an energy of adsorption by up to 0.03 eV (1.9%), a wider cell (where the site was the same) by 0.007 eV (0.5%), and more held layers by 0.07 eV (4.5%), where the percentages are of those energies' mean size.", "method": "Plane-wave PAW DFT in our DFT code. rev-vdW-DF2 made the structures and vibrations, from starts that learned potentials proposed, and r²SCAN+rVV10, optB88-vdW and RPBE are single points on those structures. optB88-vdW is close kin to rev-vdW-DF2, so their agreement shows little, and RPBE has no dispersion, so it binds large fragments too weakly. A star marks what is adsorbed. Each fragment is alone in its cell on a clean face, where a film that grows is crowded and rough. Energies are electronic, with no zero-point energy unless they say so. The slab is Al66Ti18, with its lowest 48 atoms held, in a cell of 1.40 nm² by 25 Å, with a dipole correction. Its k-mesh is 2×2 shifted for structures and 3×3 shifted for energies, which are extrapolated from a Gaussian smearing of 0.2 eV. Each energy had a search for lower electronic states. rev-vdW-DF2's also tested for a magnet, and the other methods have spin only where it found one. Wavenumbers are with the slab held still, so by the reduced mass the stretch of a bond to one of its atoms is too low, by up to about half where that atom is much the lighter. Reactants and products are each at their lowest found, and apart, from runs that aren't among those timed here. Atoms count as bonded within 1.22 times the sum of their covalent radii plus 0.1 Å, and hollows of different stacking aren't told apart.", "search": "The learned potential PET-MAD began 18 scans and 40 guesses with the bonds half made, and refined the lowest, which it also tried at 24 other places. Another learned potential climbed from 32 copies of the lowest tops. DFT tried 2 of the lowest paths, and a lower one may exist. Moves between sites and conformers are taken to be faster than the step. One calculator jumped between all these structures, which is the likely cause of any warning on its trajectory's energy.", "known_errors": ["Against 15 barriers of small molecules on Ru, Rh, Ir and NiAl, derived from measurements (three are those of functionals that match molecular beams, one of them RPBE), the mean absolute error was 0.41 eV (46% of the mean size) in rev-vdW-DF2, 0.50 (55%) in r²SCAN+rVV10, 0.35 (39%) in optB88-vdW and 0.16 (18%) in RPBE. On average rev-vdW-DF2 put the 7 from the gas 0.56 eV (77%) too low, the 5 splittings on the surface 0.29 eV (31%) too low and the 3 recombinations 0.28 eV (22%) too high. In rev-vdW-DF2, 29 differences between them of over 0.2 eV (0.87 on average) were 58% off, and 86% had the right sign. So rev-vdW-DF2 missed our pass mark (0.2 eV and 25%, with differences under 50% off and 85% right in sign). RPBE met it. Trends between faces are barely tested. No measured case had a halogen, a precursor or a large ligand, or was on Mo or a silicide.", "In all 26 whole reactions that were checked against tabulated enthalpies (of metal halides, carbonyls and RuO₄), all four methods put the way from the gaseous precursor to the film too far uphill, by a mean 1.6 to 1.9 eV a molecule (47% to 57% of the mean size). Their spread doesn't show this error, and how it's shared among the steps is unknown.", "A random 162 steps were searched again on PET-MAD alone, about three times as hard and from another seed. In rev-vdW-DF2 its top was over 0.1 eV lower (about 14% of a typical barrier) in 24, and that much higher in 11. Only 10 of the lower ones were converged saddles that lead to the products, and those were at most 0.5 eV lower.", "As a test of the program alone, VASP made r²SCAN+rVV10 single points on the same structures for 1099 steps of smaller fragments without spin. Its barriers differed from our DFT code's by a mean 0.004 eV (0.6% of their mean size), and by at most 0.03."], "outcome": "The top is a saddle that was converged on DFT's forces, with a negative curvature along its mode. DFT relaxations from its two sides gave the structures before and after it. Those could stop at 0.05 eV/Å, so either may be a shelf and no true minimum.", "top_above_the_reactants_eV": {"rev-vdW-DF2": 0.39, "r²SCAN+rVV10": 0.42, "optB88-vdW": 0.38, "RPBE": 0.35, "range": "0.07 eV, 18% of their mean size (0.04 eV without RPBE)"}, "reaction_energy_eV": {"rev-vdW-DF2": 0.37, "r²SCAN+rVV10": 0.37, "optB88-vdW": 0.36, "RPBE": 0.28, "range": "0.09 eV, 26% of their mean size (0.01 eV without RPBE)", "signs": "agree"}, "rates": {"about": "By transition-state theory, at kT/h over the highest in free energy of the top and the two sides, with no tunnelling, diffusion or count of equivalent paths. Where two fragments meet, a constant is per site, and is to be multiplied by both coverages. The adsorbate's atoms vibrate harmonically on a rigid slab, with imaginary modes and those under 50 cm⁻¹ raised to that, which understates the entropy of what is loosely bound.", "°C": [200, 300, 400], "forward": {"rev-vdW-DF2_zero_point_change_to_the_top_eV": -0.01, "rev-vdW-DF2_prefactor_over_the_top_at_300_°C_per_s": "3.7e+12", "log10_rate_constant_per_s": {"rev-vdW-DF2": [8.5, 9.2, 9.7], "r²SCAN+rVV10": [8.1, 8.9, 9.5], "optB88-vdW": [8.6, 9.3, 9.8], "RPBE": [8.9, 9.6, 10.0], "range": [0.8, 0.7, 0.5], "range_without_RPBE": [0.5, 0.4, 0.3]}}, "backward": {"rev-vdW-DF2_zero_point_change_to_the_top_eV": 0.0, "rev-vdW-DF2_prefactor_over_the_top_at_300_°C_per_s": "2.7e+12", "log10_rate_constant_per_s": {"rev-vdW-DF2": [12.2, 12.3, 12.3], "r²SCAN+rVV10": [11.9, 12.0, 12.1], "optB88-vdW": [12.3, 12.3, 12.3], "RPBE": [11.7, 11.9, 11.9], "range": [0.6, 0.4, 0.4], "range_without_RPBE": [0.4, 0.3, 0.2]}}}, "in_rev-vdW-DF2": {"apart": {"AlBrCl*": "Al to 4 Al and 1 Ti; Br to 1 Al; Cl to 1 Al", "AlBr*": "Al to 4 Al and 1 Ti", "Cl*": "Cl to 2 Al"}, "along_the_path": {"before": {"eV_against_the_top_on_the_structures_mesh": -0.39, "parting_Al1–Cl3_Å": 2.25, "bonded": "Al to 4 Al and 1 Ti; Br to 1 Al; Cl to 1 Al"}, "top": {"eV_against_the_top_on_the_structures_mesh": 0.0, "parting_Al1–Cl3_Å": 3.23, "bonded": "Al to 4 Al and 1 Ti; Cl to 2 Al"}, "after": {"eV_against_the_top_on_the_structures_mesh": -0.05, "parting_Al1–Cl3_Å": 3.67, "bonded": "Al to 4 Al and 1 Ti; Cl to 2 Al"}}, "at_the_top": {"bonds_to_the_slab_Å": {"Al1–Ti(s)": [2.54], "Al1–Al(s)": [2.86, 2.88, 2.93, 2.95], "Cl3–Al(s)": [2.28, 2.83]}, "own_bonds_Å": {"Al1–Br2": 2.28}, "bader_charge_e": -1.01, "bader_charges_e": {"Al1": 0.58, "Br2": -0.76, "Cl3": -0.83}, "work_function_eV": {"clean": 4.3, "with_it": 4.72}, "d_band_centre_of_the_bonded_atoms_when_clean_eV": 1.23, "largest_move_of_a_slab_atom_Å": 0.1, "wavenumbers_cm-1": "67i 23 37 56 95 129 172 244 445", "structure_Å": "Al1 0.00 0.00 1.27; Br2 -0.56 0.24 3.47; Cl3 2.39 -1.99 2.16; Ti(s) 0.11 -0.03 -1.27; Al(s) -1.28 -2.24 -0.02; Al(s) 1.51 2.15 -0.01; Al(s) 1.50 -2.24 0.07; Al(s) -1.29 2.19 -0.04; Al(s) 4.22 -2.18 0.00"}}, "run_times": ["a search for a fragment's poses with the learned potential PET-MAD (87 atoms): 437 s on 16 vCPUs (AMD EPYC).", "a search for a step's saddles with the learned potential PET-MAD (87 atoms): 902 s on 16 vCPUs (Intel Xeon).", "rev-vdW-DF2 search for a saddle and its ends in our DFT code, with the learned potential PET-MAD choosing the steps (87 atoms): 347 s on 16 vCPUs (AMD EPYC).", "rev-vdW-DF2 relaxation of a slab in our DFT code (84 atoms): 22 s on 16 vCPUs (AMD EPYC).", "rev-vdW-DF2 single point on a slab in our DFT code, with a search for lower electronic states, 3 runs (84 to 87 atoms): 16 to 228 s each on 16 vCPUs (AMD EPYC).", "r²SCAN+rVV10 single point on a slab in our DFT code, with a search for lower electronic states, 2 runs (84 to 87 atoms): 87 to 162 s each on 16 vCPUs (AMD EPYC, Intel Xeon).", "optB88-vdW single point on a slab in our DFT code, with a search for lower electronic states, 2 runs (84 to 87 atoms): 23 to 35 s each on 16 vCPUs (AMD EPYC).", "RPBE single point on a slab in our DFT code, with a search for lower electronic states, 2 runs (84 to 87 atoms): 21 to 23 s each on 16 vCPUs (AMD EPYC).", "searches for saddles and their ends with a learned potential, and not DFT (87 atoms): 23 s on one shared H100.", "rev-vdW-DF2 force constants of an adsorbate by finite differences in our DFT code (87 atoms): 169 s on 16 vCPUs (AMD EPYC)."]}